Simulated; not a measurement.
{"material": "amorphous SiO₂/largely crystalline HfO₂ with an oxide layer of 50% Bi and 50% Sn, at 3.6×10¹⁴ cations/cm²", "family": "thinner and thicker dipole layers between amorphous silica and largely crystalline hafnia", "design": {"dopant": "Bi", "codopant": "Sn", "share": 50, "cations": 4}, "added_cations_1e14_per_cm2": {"Bi": 1.81, "Sn": 1.81}, "method": "Learned potentials made this structure. NEP89 quenched the two films, and PET-MAD relaxed them, and then, with every mass set to 25 u, melted the middle of the stack at 5000 K, held it at 3200 K for 4.5 ps, cooled it to 1400 K in 9 ps and then to 100 K, and relaxed it. r²SCAN at 500 eV (PAW, Γ point, dipole correction) then relaxed it for up to 12 steps, towards 0.12 eV/Å. Atoms tagged 0 stayed where the potentials put them, and those tagged 2 moved as one body. The undoped stacks' and crystalline oxides' values were calculated beforehand in the DFT code, with the same PAW files. A threshold shift is the vacuum step of a blank, which is the same stack with a layer of HfO₂, less this stack's. The blank's layer has as many cations as this one. What HSE06 adds to the blank is taken from a blank with eight. No cell was tested for whether bonds still join the silica to the hafnia.", "check_against_measurements": "At this dose the method failed its check. With La, Al and Y, mean shifts from the blank were 0.165 V off, where predicting no shift gives 0.166, though the three came out in the measured order. From the stack with no layer, which wasn't the check's zero, they were 0.05 V off. The measured values were interpolated or scaled from other doses, and the other elements and quantities are unchecked at this one. No measured shift was compared for Bi. No measured shift was compared for Sn.", "limits": "There is no silicon channel, gate metal or fixed charge, and the layer was put at the interface by hand. The potentials have no explicit long-range electrostatics. PET-MAD's energies favour large dipoles more than r²SCAN's do, so it probably exaggerates differences between layers. The slab's free faces can set its gap. The melt's height is fixed by an assumed volume for each oxide, which the added thickness mostly repeats.", "note": "This is one small glass. Its step scatters from glass to glass by 0.6 to 1.2 V, depending on the layer, so only the mean of many is a prediction. A state's shares are as the DFT code divides it among the atoms, and another division would give other shares.", "zero_of_the_shifts": "The blank only adds HfO₂ to HfO₂, which should shift nothing, yet its vacuum step lies 0.21 ± 0.05 V from that of the stack with no layer, for an unknown cause. So the zero of these shifts is unsure by about that much, and those from the blank were mostly more negative than the measured ones. This layer's mean shift is negative from the blank and positive from the stack with no layer, so the calculation doesn't show which way it moves a threshold.", "threshold_shift_of_all_cells_V": {"mean": -0.192, "standard_error": 0.061, "cells": 123, "mean_from_the_stack_with_no_layer": 0.01}, "r2SCAN": {"vacuum_step_hafnia_less_silica_eV": -2.737, "slab_gap_eV": 3.498, "highest_filled_state_shares": {"O": 0.96, "Si": 0.01, "Hf": 0.01, "Sn": 0.02, "Bi": 0.0}, "lowest_empty_state_shares": {"O": 0.39, "Si": 0.0, "Hf": 0.6, "Sn": 0.0, "Bi": 0.0}, "threshold_shift_V": 1.565, "largest_force_left_eV_per_angstrom": 0.115, "dopants": {"Bi": {"effective_coordination_number": 3.96, "oxygen_bond_angstrom": 2.251, "share_of_its_oxygens_on_Si": 0.4, "share_of_its_oxygens_on_Hf": 0.9}, "Sn": {"effective_coordination_number": 5.32, "oxygen_bond_angstrom": 2.063, "share_of_its_oxygens_on_Si": 0.56, "share_of_its_oxygens_on_Hf": 0.44}}, "Si_O_Si_bridges": 42, "oxygens_on_one_Si": 12, "O_O_bonds": 0}, "structure_from_the_learned_potentials": {"cell_angstrom": [10.5, 10.5, 28.0], "elements": "O Si O Si O O O Si O O Si Si O O Si Si O Si O Si O O O O O O Si O O Si Si O Si O O O O O O O O O Si O Si Si Si Si O O O O O O O O Si Si O O O O Si Si O O Si O O O O Si O O Hf O Hf O O O O O O O Hf Hf O Hf O O O O O O O O O O O Hf O Hf O O O Hf Hf O Hf O Hf O O O O Hf O O O O O Hf Hf Hf O Hf O Hf O O O O O Hf Hf O Hf Hf Hf O Hf O Hf O Sn O O Sn O O Bi O Bi O O", "tags": "10011010111001110001011000111001110010000001100101111000100010110011111012112111111111122212211122222221211122212221212122211111222121122221112211111111111", "positions_angstrom": [[6.13, 6.197, 12.14], [8.084, 5.656, 6.592], [2.458, 1.23, 7.789], [1.047, 1.609, 11.825], [4.304, 6.258, 9.932], [4.621, 7.228, 5.498], [2.528, 3.192, 9.766], [8.967, 0.831, 7.177], [3.413, 10.193, 16.893], [5.699, 8.261, 10.576], [3.083, 3.581, 11.221], [7.81, 8.662, 6.794], [7.625, 8.585, 8.427], [8.462, 6.768, 10.647], [2.177, 6.439, 12.18], [6.554, 9.176, 9.552], [8.011, 5.58, 8.221], [2.859, 3.557, 5.76], [8.404, 7.239, 6.266], [4.98, 6.952, 11.274], [5.014, 1.647, 7.235], [7.4, 10.182, 10.512], [10.202, 2.582, 11.806], [6.356, 9.006, 6.162], [0.539, 3.223, 7.957], [4.599, 8.04, 7.961], [5.936, 2.685, 11.282], [9.316, 4.344, 10.089], [3.688, 7.135, 12.296], [5.016, 5.669, 5.912], [3.93, 6.607, 8.387], [6.355, 0.892, 14.793], [1.224, 7.376, 9.278], [2.385, 4.904, 11.729], [9.648, 1.973, 6.228], [4.716, 5.544, 7.49], [1.146, 0.85, 10.385], [10.43, 6.488, 8.945], [6.643, 5.344, 5.828], [5.637, 10.237, 8.751], [2.336, 6.854, 8.145], [2.965, 3.714, 7.371], [6.07, 1.26, 8.382], [8.452, 0.53, 12.818], [2.863, 0.844, 15.841], [10.417, 3.417, 6.438], [4.815, 8.59, 6.432], [8.49, 9.908, 11.653], [9.85, 0.458, 8.471], [9.863, 9.647, 10.889], [5.052, 3.142, 15.053], [2.452, 2.375, 12.109], [1.545, 7.188, 10.857], [3.967, 4.629, 5.165], [7.546, 1.38, 7.735], [0.984, 8.976, 9.037], [5.171, 1.771, 14.178], [3.644, 0.997, 6.647], [3.87, 9.921, 6.216], [9.304, 4.615, 6.208], [4.692, 3.743, 11.26], [1.226, 3.705, 5.456], [9.038, 5.832, 9.475], [9.026, 3.666, 11.518], [8.76, 9.914, 6.389], [3.258, 1.998, 5.4], [0.207, 10.242, 9.64], [3.73, 0.978, 14.51], [5.937, 2.088, 9.772], [10.213, 2.634, 17.289], [0.838, 0.7, 13.136], [2.073, 2.758, 8.323], [1.584, 2.51, 19.12], [3.267, 9.102, 21.014], [8.283, 3.634, 17.299], [8.554, 7.708, 19.16], [1.514, 7.988, 21.299], [8.746, 10.479, 18.598], [10.356, 8.094, 17.209], [6.144, 8.539, 14.589], [8.486, 2.44, 19.2], [8.725, 5.197, 18.561], [4.84, 2.54, 18.976], [9.163, 4.781, 12.71], [3.349, 1.034, 18.781], [3.132, 6.349, 18.66], [7.149, 7.393, 17.038], [10.265, 0.075, 22.402], [8.514, 4.173, 22.828], [5.013, 4.172, 22.835], [1.444, 10.481, 18.693], [8.516, 1.367, 22.777], [1.517, 9.427, 22.826], [5.029, 7.096, 19.01], [0.998, 3.569, 15.114], [0.318, 5.502, 16.691], [10.264, 9.103, 21.013], [8.514, 9.425, 22.828], [5.014, 6.616, 22.778], [3.266, 5.322, 22.404], [10.262, 1.326, 20.817], [3.267, 0.072, 22.405], [1.512, 6.617, 22.771], [6.764, 2.235, 17.188], [1.511, 1.368, 22.774], [10.295, 1.325, 18.798], [10.338, 6.449, 18.551], [1.395, 5.182, 18.885], [6.765, 0.073, 22.404], [3.267, 3.853, 21.013], [8.513, 2.737, 21.302], [6.65, 9.922, 17.258], [6.761, 3.854, 21.014], [3.266, 1.326, 20.822], [5.015, 9.424, 22.831], [1.451, 3.857, 17.218], [6.759, 6.576, 20.822], [8.957, 9.931, 15.627], [6.762, 9.104, 21.012], [8.757, 4.075, 15.498], [10.264, 6.575, 20.818], [8.513, 7.988, 21.302], [6.763, 5.322, 22.406], [1.639, 8.966, 17.384], [3.44, 4.716, 17.417], [6.729, 0.895, 18.69], [5.462, 1.789, 12.575], [7.516, 9.914, 14.28], [1.518, 4.175, 22.828], [3.266, 6.576, 20.82], [5.018, 1.367, 22.78], [3.056, 2.159, 16.86], [8.516, 6.614, 22.772], [4.996, 3.425, 17.026], [6.943, 6.349, 18.707], [10.266, 3.851, 21.013], [5.015, 7.986, 21.303], [1.516, 2.737, 21.3], [10.266, 5.323, 22.401], [8.001, 8.661, 12.6], [8.469, 8.946, 17.309], [8.922, 6.763, 14.35], [5.014, 2.736, 21.305], [6.763, 1.328, 20.82], [10.258, 5.274, 14.604], [1.23, 6.371, 13.5], [1.301, 0.38, 15.82], [8.027, 6.607, 12.584], [6.381, 4.758, 17.574], [4.958, 10.487, 19.128], [10.277, 1.6, 14.684], [7.465, 3.171, 11.565], [5.258, 8.452, 16.426], [1.554, 7.773, 19.151], [2.898, 7.497, 17.053]]}, "structure_after_r2SCAN": {"cell_angstrom": [10.5, 10.5, 28.0], "elements": "O Si O Si O O O Si O O Si Si O O Si Si O Si O Si O O O O O O Si O O Si Si O Si O O O O O O O O O Si O Si Si Si Si O O O O O O O O Si Si O O O O Si Si O O Si O O O O Si O O Hf O Hf O O O O O O O Hf Hf O Hf O O O O O O O O O O O Hf O Hf O O O Hf Hf O Hf O Hf O O O O Hf O O O O O Hf Hf Hf O Hf O Hf O O O O O Hf Hf O Hf Hf Hf O Hf O Hf O Sn O O Sn O O Bi O Bi O O", "tags": "10011010111001110001011000111001110010000001100101111000100010110011111012112111111111122212211122222221211122212221212122211111222121122221112211111111111", "positions_angstrom": [[6.119, 6.185, 12.124], [8.084, 5.656, 6.592], [2.458, 1.23, 7.789], [1.102, 1.614, 11.738], [4.311, 6.269, 9.931], [4.621, 7.228, 5.498], [2.56, 3.231, 9.748], [8.967, 0.831, 7.177], [3.437, 10.026, 16.56], [5.727, 8.278, 10.586], [3.117, 3.611, 11.199], [7.81, 8.662, 6.794], [7.625, 8.585, 8.427], [8.454, 6.73, 10.625], [2.198, 6.464, 12.142], [6.567, 9.184, 9.54], [8.011, 5.58, 8.221], [2.859, 3.557, 5.76], [8.404, 7.239, 6.266], [4.989, 6.97, 11.258], [5.014, 1.647, 7.235], [7.432, 10.206, 10.474], [10.221, 2.554, 11.776], [6.356, 9.006, 6.162], [0.539, 3.223, 7.957], [4.599, 8.04, 7.961], [5.959, 2.703, 11.214], [9.34, 4.306, 10.021], [3.695, 7.174, 12.273], [5.016, 5.669, 5.912], [3.93, 6.607, 8.387], [6.13, 0.692, 14.642], [1.223, 7.379, 9.26], [2.421, 4.932, 11.707], [9.648, 1.973, 6.228], [4.716, 5.544, 7.49], [1.211, 0.908, 10.277], [10.43, 6.488, 8.945], [6.643, 5.344, 5.828], [5.637, 10.237, 8.751], [2.336, 6.854, 8.145], [2.965, 3.714, 7.371], [6.07, 1.26, 8.382], [8.443, 0.552, 12.774], [2.816, 0.68, 15.555], [10.417, 3.417, 6.438], [4.815, 8.59, 6.432], [8.537, 9.936, 11.592], [9.85, 0.458, 8.471], [9.933, 9.725, 10.884], [4.996, 3.019, 14.781], [2.474, 2.406, 12.079], [1.551, 7.208, 10.839], [3.967, 4.629, 5.165], [7.546, 1.38, 7.735], [0.984, 8.976, 9.037], [5.056, 1.635, 13.932], [3.644, 0.997, 6.647], [3.87, 9.921, 6.216], [9.304, 4.615, 6.208], [4.727, 3.77, 11.278], [1.226, 3.705, 5.456], [9.048, 5.811, 9.454], [9.05, 3.647, 11.451], [8.76, 9.914, 6.389], [3.258, 1.998, 5.4], [0.253, 10.272, 9.602], [3.597, 0.876, 14.186], [5.945, 2.158, 9.706], [10.239, 2.47, 17.012], [0.888, 0.623, 12.982], [2.073, 2.758, 8.323], [1.609, 2.32, 18.818], [3.299, 8.917, 20.69], [8.309, 3.477, 17.032], [8.58, 7.545, 18.85], [1.546, 7.803, 20.975], [8.766, 10.296, 18.314], [10.371, 7.936, 16.899], [6.226, 8.331, 14.326], [8.515, 2.255, 18.889], [8.748, 5.039, 18.272], [4.875, 2.347, 18.671], [9.218, 4.791, 12.601], [3.376, 0.833, 18.465], [3.149, 6.193, 18.331], [7.162, 7.232, 16.743], [10.297, -0.11, 22.078], [8.546, 3.988, 22.504], [5.045, 3.987, 22.511], [1.478, 10.287, 18.4], [8.548, 1.182, 22.453], [1.549, 9.242, 22.502], [5.05, 6.935, 18.7], [1.024, 3.464, 14.888], [0.358, 5.373, 16.444], [10.296, 8.917, 20.689], [8.546, 9.239, 22.504], [5.046, 6.43, 22.454], [3.298, 5.137, 22.08], [10.294, 1.14, 20.493], [3.299, -0.114, 22.081], [1.544, 6.431, 22.447], [6.796, 2.075, 16.881], [1.543, 1.183, 22.45], [10.336, 1.126, 18.478], [10.373, 6.29, 18.256], [1.427, 5.014, 18.605], [6.797, -0.112, 22.08], [3.299, 3.668, 20.689], [8.545, 2.552, 20.978], [6.682, 9.759, 16.921], [6.793, 3.668, 20.69], [3.298, 1.14, 20.498], [5.047, 9.238, 22.507], [1.49, 3.689, 16.932], [6.791, 6.391, 20.498], [8.969, 9.882, 15.412], [6.794, 8.919, 20.688], [8.798, 3.935, 15.246], [10.296, 6.39, 20.494], [8.545, 7.803, 20.978], [6.795, 5.136, 22.082], [1.644, 8.811, 17.028], [3.476, 4.55, 17.139], [6.758, 0.724, 18.366], [5.472, 1.66, 12.372], [7.456, 9.866, 14.146], [1.55, 3.989, 22.504], [3.298, 6.391, 20.496], [5.05, 1.181, 22.456], [3.057, 1.982, 16.583], [8.548, 6.428, 22.448], [5.018, 3.265, 16.746], [6.968, 6.182, 18.388], [10.298, 3.666, 20.689], [5.047, 7.8, 20.979], [1.548, 2.552, 20.976], [10.298, 5.137, 22.077], [8.088, 8.661, 12.51], [8.502, 8.773, 17.02], [8.93, 6.71, 14.29], [5.046, 2.55, 20.981], [6.795, 1.142, 20.496], [10.284, 5.21, 14.418], [1.251, 6.382, 13.463], [1.262, 0.194, 15.616], [8.006, 6.609, 12.545], [6.404, 4.592, 17.278], [4.995, 10.299, 18.792], [10.224, 1.492, 14.459], [7.486, 3.17, 11.541], [5.276, 8.281, 16.132], [1.58, 7.611, 18.833], [2.894, 7.328, 16.725]]}, "run_times": ["melt and quench of 2 cells with the learned potential PET-MAD, 64 runs (155 atoms): 1,879 to 5,284 s each on 4 vCPUs (AMD EPYC, Intel Xeon).", "r²SCAN relaxation, 128 runs (155 atoms): 81 to 1,087 s each on 16 vCPUs (AMD EPYC, Intel Xeon).", "HSE06 single point, 4 runs (155 atoms): 502 to 830 s each on 16 vCPUs (AMD EPYC, Intel Xeon)."]}